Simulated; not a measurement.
{"formula": "K2GeAs2", "space_group": "Ibam", "property": "point defect", "of": {"defect": "interstitial Ge"}, "method": {"name": "r²SCAN+rVV10 supercell at one k-point, searched from several starting structures in PBEsol, corrected for its size, and set against HSE06's band edges", "program": "VASP 6.6.1, with our DFT code for the band edges and the permittivity, and pydefect 0.10.1 for the correction"}, "notes": ["Charges from +4 to −2 were calculated, in a supercell of 50 atoms whose images lie 12.3 Å apart. There, at one mean-value k-point, away from Γ, VASP relaxed 26 defect structures with PBEsol, and then, with r²SCAN+rVV10, the best at each charge that the defect held. A relaxation stops, often at its first step in the second functional, once it is predicted to gain under 4 meV more in the first or 8 meV in the second, and that gain is counted. One that runs out of steps may have up to 50 meV left. The size correction (after Kumagai and Oba) uses a static permittivity of 7.2 to 16.5 by axis."], "caution": "Some of these results are doubtful; see the notes after them.", "values": {"host_band_gap_eV": 1.57, "stable_charges": [2, 1, 0, -1], "transition_levels": [{"charges": "+2/+1", "above_valence_band_eV": 0.33, "below_conduction_band_eV": 1.24}, {"charges": "+1/0", "above_valence_band_eV": 0.66, "below_conduction_band_eV": 0.91}, {"charges": "0/-1", "above_valence_band_eV": 1.08, "below_conduction_band_eV": 0.5}], "formation_energy_with_fermi_level_at_valence_band_top_eV": {"+3": 1.38, "+2": 0.71, "+1": 1.04, "0": 1.7, "-1": 2.78, "-2": 4.44}, "formation_energy_with_fermi_level_in_mid_gap_eV": 1.7, "growth_for_these_energies": {"favours_the_defect": "most", "chemical_potentials_from_elements_at_0_K_eV": {"Ge": 0.0}, "in_equilibrium_with": ["elemental Ge"]}, "opposite_growth": {"chemical_potentials_from_elements_at_0_K_eV": {"Ge": -0.2}, "in_equilibrium_with": ["solid KAs from the Materials Project"], "adds_to_formation_energy_eV": 0.2}, "unpaired_electrons": {"+2": 0, "+1": 1, "0": 0, "-1": 1}, "capture_of_a_carrier": {"charge_before": 1, "captures": "electron", "zero_phonon_line_eV": 0.91, "relaxation_energy_eV": 0.22, "mean_phonon_energy_meV": null, "huang_rhys_factor": null, "classical_barrier_to_nonradiative_capture_eV": null, "emission_peak_if_radiative_eV": 0.69, "emission_width_at_300_K_eV": 0.26}}, "structure": {"cell": {"a": 6.957, "b": 13.291, "c": 6.528}, "sites": [["K", "8j", 0.1662, 0.3575, 0], ["Ge", "4a", 0, 0, 0.25], ["As", "8j", 0.1736, 0.1039, 0]], "relaxed_in": "r²SCAN+rVV10", "starting_structure": "a measured one from the Crystallography Open Database"}, "ground_state": {"method": "r²SCAN+rVV10", "program": "our DFT code", "energy_above_hull_meV_per_atom": 0, "magnetic_order": "none"}, "notes_on_the_results": {"notes": ["Aligned by the mean electrostatic potential, HSE06's valence-band top lies 0.23 eV below r²SCAN+rVV10's, and its conduction-band bottom 0.26 eV above r²SCAN+rVV10's, whose gap is 1.09 eV with the supercell's settings. Unless it is said below, a deep level stays put while those edges move, so its depth changes by that edge's shift.", "At a charge of +2, it has 4 As at 2.72 Å and 2 K at 3.19 Å. At a charge of +1, with one unpaired electron, it has 4 As at 2.73 Å and 4 K at 3.22 to 3.27 Å. At a charge of 0, it has 2 As at 2.49 Å and 1 Ge at 2.88 Å. At a charge of −1, with one unpaired electron and 40% of the atoms' spin on one Ge, it has 1 As at 2.35 Å and 1 Ge at 2.41 Å, and 2 As atoms have moved 0.7 to 0.9 Å away from it.", "At a charge of +1 the defect can capture an electron from the conduction-band bottom, which frees 0.91 eV. The atoms then rearrange, by 47.7 amu^½ Å in mass-weighted distance, and give 0.22 eV to phonons, so the emission peaks at 0.69 eV. Of that relaxation, 0.08 eV is the correction for the cell's size, mostly for the ions' polarisation beyond it. The motion and its forces are only those within the cell. An atom moves by 1.5 Å or more, so that distance is too long if a like site lies nearer. By the forces that set off that motion, the phonons' mean energy is 14 meV, and so the Huang–Rhys factor is 16. That makes the band 0.13 eV wide at half its height in the cold, and 0.26 eV at 300 K. The two states' parabolas cross 0.53 eV up, which is the classical barrier to capture without light. Any error in HSE06's gap passes into these energies. One pair of parabolas doesn't describe so long a move, so the phonons' energy, the Huang–Rhys factor and the barrier can't be trusted. In our tests in GaN, this method's emission peaks were 0.15 to 0.9 eV too low.", "With the Fermi level at the valence-band top, the formation energy is 2.30 eV at a charge of +4. By these runs that charge is never stable, and in a larger cell the defect may not keep it.", "At a charge of +3, where it isn't stable, the last carriers may be the band's own, which only so small a cell holds near the defect. Each charge's spin was chosen at a k-point that splits degenerate levels, and in PBEsol unless another came close there, so a higher one may be the true one. Only its likeliest places were calculated, so a lower one may have been missed. Only the nearest neighbours are listed, so longer bonds may be left out.", "The remaining notes are on the crystal's structure and ground state.", "At its size, the gap in r²SCAN+rVV10 is typically 20 to 40% too narrow, by our tests, and can be under half the real one."], "on_the_method": {"known_error": "This sort of defect wasn't checked systematically, but donors' levels deeper than 0.1 eV were 0.4 eV from measured ones on average, and anion vacancies' 0.6 eV; formation energies were 0.5 eV off for Schottky and Frenkel pairs, nearly all in halides, and a like calculation of neutral oxygen vacancies was 0.8 eV off."}}, "run_times": {"this_property": ["Our DFT code, r²SCAN single point, 2 runs (10 atoms): 6 s (32 k-points) and 16 s (128 k-points) on 4 vCPUs (AMD EPYC).", "Our DFT code, r²SCAN single point with band energies, 3 runs (10 atoms, 32 k-points): from 12 s (bands at 17 k-points) to 22 s (bands at 61 k-points) on 4 vCPUs (AMD EPYC), summing to 46 s.", "Our DFT code, HSE06 single point with band energies (10 atoms, 48 k-points, bands at 2 k-points): 22 min on 16 vCPUs (Intel Xeon).", "Our DFT code, r²SCAN single point with band energies (10 atoms, 75 k-points, bands at 4 k-points): 14 s on 4 vCPUs (Intel Xeon).", "Our DFT code, r²SCAN DFPT Γ-point phonons, permittivity and Born charges with their ground state (10 atoms, 75 k-points, further k-points of its own for the field's response): 53 s on 16 vCPUs (Intel Xeon).", "pydefect, finite-size charge corrections, 27 runs: 2 to 3 s each on 4 vCPUs, summing to 55 s.", "Its runs, timed or not, include those on the perfect crystal, and any on an element, but not those behind its hull of competing phases."]}}